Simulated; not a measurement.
{"formula": "La3Co2Sn3", "space_group": "C2/m", "property": "altermagnetism and spin splitting", "method": {"name": "r²SCAN", "program": "dft", "known_error": "Its classing of a given order agreed with a second analysis for all 137 antiferromagnets in our tests, so it is as sure as the calculated order and structure."}, "notes": ["The values leave out spin–orbit coupling.", "The remaining notes are on the crystal's structure and ground state.", "r²SCAN puts the magnetic metals Cr, Fe and Co too low in energy beside many of their compounds, so one that has been made can seem unstable, most of all where that element is among its competing phases."], "caution": "The crystal's structure or ground state is in some doubt; see the notes after the results.", "values": {"is_altermagnet": false, "largest_spin_moment_within_a_sphere_μB": 0.56}, "structure": {"cell": {"a": 17.08, "b": 4.573, "c": 5.138, "beta": 98.53}, "sites": [["La", "2a", 0, 0, 0], ["La", "4i", 0.1685, 0, 0.578], ["Co", "4i", 0.2131, 0, 0.1], ["Sn", "2d", 0, 0.5, 0.5], ["Sn", "4i", 0.3548, 0, 0.9479]], "relaxed_in": "r²SCAN", "starting_structure": "a calculated one from the Alexandria database"}, "ground_state": {"method": "r²SCAN", "program": "dft", "energy_above_hull_meV_per_atom": 160, "magnetic_order": "antiferromagnetic", "kind_of_order_is_decided_in_this_method": false}, "notes_on_the_results": {"notes": ["In the calculated order, spins are opposed in all of the Co–Co pairs at 2.87 Å. The real crystal's pattern can be another.", "It isn't an altermagnet, since a translation takes one spin's atoms to the other's, which makes the two spins' bands the same at every k-point. None of the orders that were searched is one.", "The remaining notes are on the crystal's structure and ground state.", "The magnetic order is undecided, since the lowest states are too close to rank with confidence. DFT often gives a metal weak moments that the real one lacks, so this one's may not be real."]}}